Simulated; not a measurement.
{"formula": "Hg3(AsO4)2", "space_group": "P2_1/c", "property": "relaxed structure and formation energy", "method": {"name": "r²SCAN", "program": "dft", "known_error": "On oxides and halides in our tests, it missed measured formation enthalpies by 0.07 eV per atom and volumes by 1% on average. Its competing phases and elements may have used any of our builds. Put on one zero, their energies agreed within 0.13 meV per atom in nine of ten, but about one magnetic run in fifty ended in another state."}, "notes": ["A learned potential took the relaxation's first steps, and DFT finished it. No distortion of lower symmetry was looked for, except any that an order of spins or orbitals brings, so the crystal may be unstable against one.", "The values with spin–orbit coupling rest on a further run, with no atom moved. All the others leave it out.", "The hull is built from a list of measured and predicted phases of these elements, in the same method. Most of those were relaxed by a learned potential and then loosely by DFT, which in a few left the potential's cell as it was.", "A label such as Hg1 counts that element's sites, in the structure's order.", "The gap in r²SCAN is typically 20 to 30% too narrow, by our tests."], "values": {"formation_energy_eV_per_atom": -0.946, "energy_above_hull_meV_per_atom": 0, "cohesive_energy_eV_per_atom": 3.24, "band_gap_eV": 1.61, "gap_is_direct": false, "least_direct_gap_eV": 1.73, "density_g_per_cm3": 7.58, "volume_Å3_per_atom": 14.82, "magnetic_order": "none", "formation_energy_with_spin_orbit_eV_per_atom": -0.939, "band_gap_with_spin_orbit_eV": 1.58, "least_direct_gap_with_spin_orbit_eV": 1.69, "dimensions_of_bonding": 3, "is_polar": false, "nearest_neighbours_Å": {"As–O": 1.66, "Hg–O": 2.06}, "neighbours": {"Hg1": "6 O (2 at 2.11 to 2.12 and 4 at 2.57 to 2.83 Å, the nearest two 163° apart) [1 more O at 2.91 Å]", "Hg2": "5 O (2 at 2.06 to 2.07 and 3 at 2.53 to 2.78 Å, the nearest two 172° apart) [1 more O at 3.13 Å]", "Hg3": "5 O (2 at 2.10 to 2.12 and 3 at 2.52 to 2.56 Å, the nearest two 171° apart) [2 more O at 3.03 to 3.07 Å]", "As1 and As2": "4 O at 1.66 to 1.72 Å [AsO₄ tetrahedron, angles 99 to 117°]", "O1, O2, O4, O5, O6 and O7": "1 As at 1.71 to 1.72 Å and 2 Hg (1 at 2.06 to 2.12 and 1 at 2.53 to 2.83 Å)", "O3 and O8": "1 As at 1.66 Å and 2 Hg at 2.52 to 2.60 Å"}, "shortest_distances_of_other_pairs_Å": {"Hg–Hg": 3.61}, "lowest_mixture_of_other_formulas": [{"formula": "Hg3O(AsO4)", "space_group": "P2_1/c", "share_of_atoms": 0.554, "formation_energy_eV_per_atom": -0.797, "structure_is_from": "the Materials Project"}, {"formula": "HgAs2O6", "space_group": "P-31m", "share_of_atoms": 0.415, "formation_energy_eV_per_atom": -1.137, "structure_is_from": "the Materials Project"}, {"formula": "O2", "space_group": "C2/m", "share_of_atoms": 0.031, "formation_energy_eV_per_atom": -0.028, "structure_is_from": "the Materials Project"}], "energy_above_that_mixture_meV_per_atom": -32}, "measured": ["Measured at 298 K: a = 10.005 Å, b = 11.755 Å, c = 6.537 Å and β = 99.69° (Larsson et al., Acta Crystallographica C, 1993; COD 2001809). The relaxed volume is 1.7% larger. In the measured cell, the relaxed fractional coordinates put every atom within 0.09 Å of its measured place.", "Measured: formation enthalpy -1271 kJ/mol (298 K).", "Measured: volume 14.58 Å³/atom (298 K, diffraction)."], "structure": {"cell": {"a": 10.15, "b": 11.781, "c": 6.548, "beta": 100.24}, "sites": [["Hg", "4e", 0.0475, 0.1208, 0.1667], ["Hg", "4e", 0.2989, 0.109, 0.6823], ["Hg", "4e", 0.337, 0.6657, 0.5856], ["As", "4e", 0.0979, 0.6314, 0.9105], ["As", "4e", 0.3957, 0.097, 0.2068], ["O", "4e", 0.0465, 0.2064, 0.5838], ["O", "4e", 0.0861, 0.5561, 0.6851], ["O", "4e", 0.1319, 0.5526, 0.1237], ["O", "4e", 0.2166, 0.728, 0.873], ["O", "4e", 0.2774, 0.0859, 0.9859], ["O", "4e", 0.2969, 0.1475, 0.3735], ["O", "4e", 0.45, 0.5383, 0.7681], ["O", "4e", 0.4798, 0.6857, 0.3105]], "relaxed_in": "r²SCAN", "before_relaxation": {"source": "a measured one from the Crystallography Open Database", "space_group": "P2_1/c", "cell": {"a": 10.005, "b": 11.755, "c": 6.537, "beta": 99.69}, "sites": [["Hg", "4e", 0.0464, 0.121, 0.1657], ["Hg", "4e", 0.2973, 0.1062, 0.6802], ["Hg", "4e", 0.3411, 0.6704, 0.5937], ["As", "4e", 0.0963, 0.6318, 0.907], ["As", "4e", 0.3955, 0.0956, 0.2049], ["O", "4e", 0.0499, 0.2063, 0.5836], ["O", "4e", 0.0863, 0.5573, 0.681], ["O", "4e", 0.1319, 0.5541, 0.1213], ["O", "4e", 0.2129, 0.7298, 0.8697], ["O", "4e", 0.2768, 0.0844, 0.9855], ["O", "4e", 0.295, 0.1496, 0.3709], ["O", "4e", 0.4528, 0.5383, 0.7711], ["O", "4e", 0.4785, 0.6854, 0.3172]]}}, "notes_on_the_results": {"notes": ["Through its 6 O, Hg1 shares edges with 1 Hg and 1 As, and corners with 4 Hg (Hg–O–Hg 108 to 132°) and 4 As. Through its 5 O, Hg2 shares corners with 5 Hg (Hg–O–Hg 105 to 132°) and 5 As. Through its 5 O, Hg3 shares edges with 2 Hg, and corners with 1 Hg (Hg–O–Hg 105°) and 5 As. Through its 4 O, As1 shares corners with 8 Hg. Through its 4 O, As2 shares an edge with 1 Hg, and corners with 6 Hg.", "The formation energy is relative to solid Hg, black As (not its usual form) and O₂ molecules.", "Another structure of this formula, in space group P2_1/c too but with its atoms arranged differently, lies 8 meV per atom above the crystal.", "The relaxed crystal is itself among the listed phases, one from the Materials Project, and the Materials Project or the COD lists a sample in its space group.", "No moments survive from a start with parallel spins.", "The band gap is indirect, from the zone-boundary point k = (0.5, 0, −0.5) to Γ. The least direct gap lies at Γ. Here k is in the reciprocal axes of the conventional cell."]}, "run_times": {"relaxation_and_ground_state": ["The learned potential PET-MAD, first guess at the structure, which DFT may not use (52 atoms): 15 s on 4 vCPUs (AMD EPYC).", "r²SCAN single point, 2 runs (52 atoms, 12 k-points): 18 s and 40 s (spin-polarised) on 4 vCPUs (AMD EPYC 9R45).", "r²SCAN relaxation, 2 runs (52 atoms): 27 s (12 k-points, 8 steps) and 29 s (60 k-points, 2 steps) on 16 vCPUs (Intel Xeon).", "r²SCAN single point with band energies, 2 runs (52 atoms, 12 k-points): 29 s (bands at 10 k-points) and 86 s (bands at 49 k-points) on 4 vCPUs.", "r²SCAN+SOC single point with band energies (52 atoms, 12 k-points, bands at 12 k-points): 96 s on 16 vCPUs (AMD EPYC).", "Together these used 53 vCPU-minutes."]}}